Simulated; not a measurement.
{"formula": "Mn3Nb6O11", "space_group": "P-3m1", "property": "magnetocrystalline anisotropy and orbital moments", "method": {"name": "r²SCAN with spin–orbit coupling, in the projected form, by second variation", "program": "dft", "known_error": "On insulators with first-row d³ or high-spin d⁵ ions in our tests, it missed the measured anisotropy by up to 0.35 meV per magnetic atom. On eight of those in the DFT code, second variation missed by up to 0.13 meV, which was half of that crystal's measured value, and gave the wrong sign for one with a tiny anisotropy. r²SCAN has no unique form for spins that can tilt. On 60 random magnets with small cells, in the DFT code but with older PAW data and coarser k-meshes, the spin–orbit part in its multicollinear form, which we trust less, differed from the projected form's by a median of 21%, and had the other sign for 6. In the projected form, second variation came within 10% of self-consistent runs for 56 of the 58 of those that had both."}, "notes": ["These values belong to the calculated collinear order, which may well not be the real one, and another order would have others.", "The anisotropy is for 0 K, and includes the dipolar energy.", "The remaining notes are on the crystal's structure and ground state.", "In our tests on oxides of divalent Mn or Ni, the gap in r²SCAN with a U was mostly too narrow, by up to 1.8 eV.", "r²SCAN+U can choose the wrong magnetic order, or give one to a crystal that really has none."], "caution": "Some of these results are doubtful; see the notes after them.", "values": {"anisotropy_constant_MJ_per_m3": -0.024, "anisotropy_energy_meV_per_magnetic_atom": -0.012, "easy_plane_at_right_angles_to": "c", "direction_is_clear_of_the_known_error": false}, "structure": {"cell": {"a": 6.086, "c": 7.646}, "sites": [["Mn", "1a", 0, 0, 0], ["Mn", "2d", "1/3", "2/3", 0.0697], ["Nb", "6i", 0.1543, 0.8457, 0.6486], ["O", "2d", "1/3", "2/3", 0.8029], ["O", "3f", 0.5, 0, 0.5], ["O", "6i", 0.1566, 0.8434, 0.1841]], "relaxed_in": "r²SCAN+U (U = 1.7 eV on Mn)", "starting_structure": "a calculated one from the Materials Project"}, "ground_state": {"method": "r²SCAN+U", "program": "dft", "energy_above_hull_meV_per_atom": 0, "magnetic_order": "antiferromagnetic", "kind_of_order_is_decided_in_this_method": false}, "notes_on_the_results": {"notes": ["In the calculated order, spins are opposed in all of the Mn1–Mn2 pairs at 3.55 Å and in none of the Mn2–Mn2 pairs at 3.67 Å. An element's sites are numbered as they come in the structure. The real crystal's pattern can be another.", "Spin–orbit coupling is added to the collinear state by second variation. In r²SCAN the spin moments within atomic spheres are Mn1 ±4.16, Mn2 ±3.98, O1 ±0.04 μB. This calculation leaves out the U, so its moments and gap differ from the ground state's. Without spin–orbit coupling, and on a rough k-mesh, the gap is about 0.6 eV.", "The spins come out lying in the plane at right angles to c. Along c they cost 0.0120 meV per magnetic atom more, so K = −0.0236 MJ/m³. K is less than semilocal functionals usually miss by in an insulator, so which direction is easier isn't settled.", "In meV per magnetic atom, the energy along a less that along c is made of −0.0353 from spin–orbit coupling in second variation and +0.0233 from the dipolar fields between the atoms (without a sample's shape). Half the change in each element's spin–orbit energy is Mn −0.0209, Nb −0.0075, O −0.0059. That splits what two elements cause together equally between them, and would add up to the first part if second order were exact.", "Orbital moments projected on orthogonalised (Löwdin) atomic orbitals are all under 0.002 μB.", "The dipolar part is summed over the spin density of the run without spin–orbit coupling. It leaves out each atom's field on itself, taking an atom to be all the points that lie nearest to it. With touching spheres as the atoms, it would be +0.0133 meV per magnetic atom, in place of +0.0233.", "In its projected form, r²SCAN sees the spin density only along the direction that is being tested, so a tilt of the spins away from that direction has no exchange field.", "The finest k-mesh has 288 points, with a smearing of 0.05 eV. The directions are compared by their free energies at that smearing. The PAW data and the cutoff, of 594 eV, are the defaults of the DFT code.", "The remaining notes are on the crystal's structure and ground state.", "The lowest calculated mixture of competing phases rests on the fitted energy of Mn, with which that metal's compounds are usually off by 0.1 eV for each of its atoms, and seldom by over 0.3. Alloys and other metal-rich compounds of Mn are left out in r²SCAN+U, and one of them might lower the mixture.", "The magnetic order is undecided, since the lowest states are too close to rank with confidence.", "The gap depends on the order: in r²SCAN+U and on the same k-points, another state, with a net moment of 5.0 μB per formula unit, has a gap that is 0.11 eV narrower."]}, "run_times": {"this_property": ["r²SCAN single point (40 atoms, 36 k-points, spin-polarised): 53 s on 8 vCPUs (Intel Xeon).", "NumPy and SciPy, dipolar sum over the spin density: 19 s on 8 vCPUs (Intel Xeon).", "r²SCAN single point with force-theorem magnetic anisotropy, continued from the converged state, 2 runs (40 atoms, 36 k-points, spin-polarised): 82 s and 4.2 min (288-point k-mesh for the non-self-consistent bands) on 8 vCPUs (Intel Xeon).", "Together these used 54 vCPU-minutes."]}}